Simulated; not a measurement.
{"title": "Br₂ breaking the Ge–Ge chain bond of (*Ge)(*GeH)GeBr₂, on Ge(110), with one H on each top Ge atom (after 1 HBr)", "sort": "cleavage of a chain bond", "process": "chemical etching, by neutral molecules or atoms in a vacuum, with no ions, light or solvent", "equation": "(*Ge)(*GeH)GeBr₂ + Br₂(g) → (*Ge)GeBr₃ + *GeHBr", "notation": "A star marks an atom that is bound to the rest of the solid, a dot a dangling bond, and (g) one molecule or atom in the gas.", "surface": "Ge(110), with one H on each top Ge atom. On the reacting Ge atom, Br took the place of H. The surface had already been through (*Ge)(*GeH)₂GeBr + HBr(g) → (*Ge)(*GeH)GeBr₂ + *GeH₂. Each earlier step gave the lowest such product that a search found, whatever its barrier.", "molecules": ["Br₂, bromine"], "series": [{"series": "A molecule breaks one of a surface atom's bonds (the proton's relay: none; the surface: Ge(110), with one H on each top Ge atom; the site: 1; the bond: to *GeH (a chain bond); the atom's end groups: Br₂; the atom's bonds to the solid: 2; the earlier steps: 1 × HBr)", "what_changes": "the etchant", "here": "Br₂"}, {"series": "A molecule breaks one of a surface atom's bonds (the etchant: Br₂; the proton's relay: none; the surface: Ge(110), with one H on each top Ge atom; the site: 1; the atom's end groups: Br₂; the atom's bonds to the solid: 2; the earlier steps: 1 × HBr; the kind of bond: one to the solid)", "what_changes": "the bond", "here": "to *GeH (a chain bond)"}, {"series": "A molecule breaks one of a surface atom's bonds (the etchant: Br₂; the proton's relay: none; the atom's end groups: Br₂; the atom's bonds to the solid: 2; the earlier steps: 1 × HBr; the kind of bond: one to the solid)", "what_changes": "the surface and its site, and where an atom has unlike bonds the one that breaks", "here": "Ge(110), with one H on each top Ge atom; site 1; (*Ge)(*GeH)GeBr₂; bond to *GeH (a chain bond)"}, {"series": "A molecule breaks one of a surface atom's bonds (the etchant: Br₂; the proton's relay: none; the surface: Ge(110), with one H on each top Ge atom; the site: 1; the atom's end groups at first: Br; the kind of bond: one to the solid; the earlier steps' gas: HBr)", "what_changes": "the number of earlier steps on that atom, and where an atom has unlike bonds the one that breaks", "here": "1, (*Ge)(*GeH)GeBr₂, bond to *GeH (a chain bond)"}, {"series": "A molecule breaks one of a surface atom's bonds (the etchant: X₂; the proton's relay: none; the surface: Ge(110), with one H on each top Ge atom; the site: 1; the bond: to *GeH (a chain bond); the atom's end groups: X₂; the atom's bonds to the solid: 2; the earlier steps: 1 × HX)", "what_changes": "the halogen X", "here": "Br"}], "method": {"slab": "The slab was cut from the bulk crystal, with 5 atomic layers and an H-capped back. The lowest layer and its H are held. For this record DFT relaxed all but the 24 held atoms of the slab's 86 (Ge₆₀H₂₄Br₂), in a periodic cell of 12.00 by 11.31 Å at 90° (1.36 nm²) that is 25 Å high.", "dft": "Plane-wave PAW DFT, with a cutoff of 510 eV (around which the plane waves fade out), a 2×2 mesh of k-points shifted from Γ by 0.5 and 0.5 of a step, Gaussian smearing of 0.01 eV and a dipole correction. Each gas is one molecule in a box, at the same cutoff. Structures were converged on r²SCAN+rVV10's own forces, to 0.03 eV/Å unless a doubt says otherwise, by our optimiser, in which a learned potential only chooses the next point. Each energy is then a single point with a search for lower electronic states, magnetic ones included. The values in HSE06-D3(BJ), rev-vdW-DF2 and RPBE are such single points on r²SCAN+rVV10's structures, and not those methods' own minima or saddles. RPBE has no dispersion term, so can put a state that dispersion binds, as it does a large adsorbed molecule, far too high.", "search": "Paths were searched with the potential PET-MAD (PET-MAD-S 1.6, learned from r²SCAN without spin), with D3(BJ) added. From 1 choice of reacting atoms it relaxed 80 poses with the bonds half made, tried to climb from 16 of them to saddles, and drove the bonds from 26 other starts, and found 0 paths. A path, or another reaction altogether, may exist. Beside those counts, a second search from 40 new starts, with another learned potential, offered DFT no further path. Paths that begin after some other reaction were refused. That was so for 1 of the first search's tries, so another reaction may come first. Products with no other broken bond were also sought from every side of the bond. A further try sought open lines along which to lead the etchant to the bond, but none looked promising in PET-MAD, so DFT followed none.", "zero_point_terms": "They are harmonic, from the vibrations of 11 atoms at and around the reacting bonds, with all the others held.", "warnings": "The optimiser's points go through the program's interface for dynamics, which can warn of a trajectory's energy whenever the search jumps to an unrelated structure. A real change of electronic state at a given structure shows against its single point, and is then listed as a doubt."}, "known_errors": ["Where 17 saddles from the same search were set against experiments, mostly for small molecules on silicon and metals, r²SCAN+rVV10's energy from the gas was off by 0.38 eV on average (70% of their mean size), and too low in 16. Against seven measured activation energies of eliminations from silanes, halodisilanes and germanes in the gas, r²SCAN+rVV10 with zero-point terms was off by 0.18 eV on average (8%), and missed our mark on the changes between like reactions (0.28 eV off, or about 100% of their mean size). On those molecules ωB97M-V (7%) and CCSD(T) (5%) met our marks. The highest step of one atom's removal didn't predict the measured activation energies of eight whole etches of Si and SiO₂, and missed our mark. Three of those, all by halogens or their atoms, had a stage for which no path to a stable product was found, and the other five were off by 0.8 eV on average (about 80%).", "In a random 44 steps with a whole barrier, a harder search from another seed moved that by a mean 0.04 eV (3%), and lowered no highest saddle by over 0.05 eV, but in two it found only a barrier 0.3 or 0.5 eV (5 or 48%) higher. Of eight with a partial or stray path, it lowered one by 1.05 eV (75% of those barriers' mean). Of 11 with no barrier, it gave a saddle in one. ", "Energies are electronic ones, extrapolated to no smearing, with no zero-point, thermal or entropy terms and no spin–orbit coupling. They hold for this slab and coverage, and the slab's size wasn't varied for this case.", "A surface that earlier steps prepared may not be in its lowest form. ", "An earlier step can leave the site far uphill, by up to 4 eV on diamond and SiC and about 1 eV on H-ended (110) faces of Si and Ge. The next step can relieve that strain, which may then be half or more of its reaction energy."], "doubts": ["In this step both of the molecule's halves form new bonds. A step in which one atom is taken and the rest escapes as a radical wasn't searched, and may be easier.", "Some of these results are doubtful; see the notes after them."], "reacting_bonds": {"mechanism_searched": "The reacting Ge atom gains Br, and the Ge atom from which it parts gains Br.", "where_the_product's_search_began": "directly", "bonds_to_form": ["Ge49–Br87", "Ge55–Br88"], "bonds_to_break": ["Br87–Br88", "Ge49–Ge55"]}, "outcome": "No path for this step was found, so the barrier is unknown. The search ended thus: “The search with the potential found no path.” The product is the lowest that a separate search with the potential found, relaxed by DFT.", "values": [{"quantity": "barrier", "definition": "No path was found.", "eV": null}, {"quantity": "reaction energy, with further reactions", "definition": "The energy of the surface after the step less that of the reactants apart. It's negative where the step releases energy. It isn't that of the equation as written, since other bonds have changed too (in the surface after the step, Ge45–Ge49 parted).", "eV": {"r²SCAN+rVV10": -1.98, "HSE06-D3(BJ)": -1.94, "rev-vdW-DF2": -2.01, "RPBE": -1.52}, "agreement": "The slab's 3 methods with dispersion agree on the sign, and span 0.07 eV, or 4% of r²SCAN+rVV10's value. RPBE, without dispersion, has the same sign as r²SCAN+rVV10.", "zero_point_term_to_add_eV": {"r²SCAN+rVV10": -0.01}}], "states": {"about": "All of these are r²SCAN+rVV10's, unless a key names another method. An atom's number is its place in the cell, and a bonded neighbour is any atom within about 1.3 times the sum of the covalent radii, which at a saddle can be a mere contact. Energies count from the surface before the step, with any arriving gas far away. Stiff vibrations are the harmonic ones above 1300 cm⁻¹, of the atoms around the reacting bonds alone. Bader's charges are left out where their basins were doubtful, and on a slab with covalent bonds between like atoms, where their signs can mislead. Löwdin's are on another scale, and are too positive by the electrons that their orbitals miss, as their mean shows. A slab's gap and edges are those of the whole thin slab at its k-points, surface states and underside included, so they aren't the material's own. Those points omit Γ, so they can overstate even the slab's gap, and serve only to compare states. Where a molecule has no bound empty level, its LUMO is a state of its box. The dipole is the whole cell's, and is positive where its positive end is on top.", "in_order": [{"state": "the surface before the step", "is": "a minimum", "lengths_Å": {"Ge49–Ge55": 2.48}, "stiff_vibrations_per_cm": [2056, 2115], "bonded_neighbours_Å": {"Ge49": "Br85 2.38, Br84 2.41, Ge55 2.48, Ge45 2.59", "Ge55": "H78 1.54, Ge53 2.44, Ge38 2.47, Ge49 2.48"}, "loewdin_charges_e": {"Ge49": 0.39, "Ge55": 0.1, "mean of all atoms": 0.03}, "gap_eV": {"r²SCAN+rVV10": 1.48, "HSE06-D3(BJ)": 1.88}, "band_edges_from_the_vacuum_eV": {"r²SCAN+rVV10": {"highest_filled": -5.38, "lowest_empty": -3.9}, "HSE06-D3(BJ)": {"highest_filled": -5.56, "lowest_empty": -3.68}}, "dipole_e_Å": -0.34}, {"state": "the arriving gas", "is": "a molecule of Br₂", "lengths_Å": {"Br87–Br88": 2.29}, "bonded_neighbours_Å": {"Br87": "Br88 2.29", "Br88": "Br87 2.29"}, "loewdin_charges_e": {"Br87": 0.03, "Br88": 0.03, "mean of all atoms": 0.03}, "homo_lumo_gap_eV": {"r²SCAN+rVV10": 2.65, "HSE06-D3(BJ)": 3.71}}, {"state": "the surface after the step", "is": "a minimum", "energy_eV": -1.98, "lengths_Å": {"Ge49–Br87": 2.41, "Ge55–Br88": 2.32, "Br87–Br88": 4.84, "Ge49–Ge55": 4.32}, "stiff_vibrations_per_cm": [1903, 2112], "bonded_neighbours_Å": {"Ge49": "Br84 2.40, Br87 2.41, Br85 2.42", "Ge55": "H78 1.55, Br88 2.32, Ge53 2.41, Ge38 2.44", "Br87": "Ge49 2.41", "Br88": "Ge55 2.32"}, "loewdin_charges_e": {"Ge49": 0.31, "Ge55": 0.33, "Br87": -0.24, "Br88": -0.17, "mean of all atoms": 0.03}, "gap_eV": {"r²SCAN+rVV10": 0.73, "HSE06-D3(BJ)": 1.04}, "band_edges_from_the_vacuum_eV": {"r²SCAN+rVV10": {"highest_filled": -6.51, "lowest_empty": -5.78}, "HSE06-D3(BJ)": {"highest_filled": -6.76, "lowest_empty": -5.72}}, "dipole_e_Å": -1.17, "other_bonds_since_the_reactants": "Ge45–Ge49 parted"}]}, "structures": {"about": "Positions in Å of the reacting groups and the atoms that hold them, with the vacuum along +z. The minima and saddles are r²SCAN+rVV10's. The slab is periodic in its plane, so two bonded atoms may be printed a cell apart.", "the surface before the step": "Ge38 4.04 4.20 13.25; Ge45 5.93 -0.10 13.44; Ge49 5.49 1.01 15.74; Ge53 1.86 1.49 15.16; Ge55 3.89 2.85 15.32; H78 3.80 3.78 16.54; Br84 4.07 -0.01 17.39; Br85 7.25 0.93 17.33", "the surface after the step": "Ge38 4.01 4.25 13.21; Ge45 5.99 -0.22 13.12; Ge49 6.12 -0.45 17.08; Ge53 1.87 1.39 15.20; Ge55 3.91 2.67 15.06; H78 5.07 1.65 14.89; Br84 4.14 0.48 18.06; Br85 6.21 -2.46 18.43; Br87 7.77 0.85 18.24; Br88 4.34 3.99 16.92"}, "notes_on_the_results": {"doubts": ["By the surface after the step, Ge45–Ge49 parted too. The equation doesn't show that, and the energies include it."]}, "run_times": ["r²SCAN+rVV10 relaxation, with the learned potential PET-MAD choosing the steps, 10 runs (84 to 88 atoms): 102 to 483 s each on 16 vCPUs (AMD EPYC, Intel Xeon, Intel Xeon 6975P-C).", "r²SCAN+rVV10 single point, with a search for lower electronic states, 10 runs (84 to 88 atoms): 127 to 489 s each on 16 vCPUs (AMD EPYC, AMD EPYC 9755, Intel Xeon, Intel Xeon 6975P-C).", "search for the lowest product with the learned potential PET-MAD and D3(BJ), 3 runs (86 to 88 atoms): 157 to 218 s each on 16 vCPUs (AMD EPYC, Intel Xeon).", "r²SCAN+rVV10 relaxation of a molecule in the DFT code, with the learned potential PET-MAD choosing the steps, 2 runs (2 atoms): 9 to 11 s each on 8 vCPUs (AMD EPYC).", "r²SCAN+rVV10 single point of a molecule in the DFT code, with a search for lower electronic states, 2 runs (2 atoms): 12 to 13 s each on 8 vCPUs (AMD EPYC).", "relaxations with the learned potential PET-MAD and D3(BJ) (86 atoms): 181 s on 8 vCPUs (AMD EPYC).", "search for the step's paths with the learned potential PET-MAD and D3(BJ), 2 runs (88 atoms): 1,576 to 4,270 s each on 16 vCPUs (AMD EPYC, Intel Xeon).", "starts for a second search with the learned potential PET-MAD and D3(BJ), 2 runs (88 atoms): 334 to 338 s each on 8 vCPUs (AMD EPYC).", "searches for saddles and their ends with a learned potential, and not DFT, 2 runs (88 atoms): 95 to 417 s each on one shared H100.", "rev-vdW-DF2 single point of a molecule in the DFT code, with a search for lower electronic states (2 atoms): 9 s on 8 vCPUs (AMD EPYC).", "RPBE single point of a molecule in the DFT code, with a search for lower electronic states (2 atoms): 5 s on 8 vCPUs (AMD EPYC).", "HSE06-D3(BJ) single point of a molecule in the DFT code, with a search for lower electronic states (2 atoms): 8 s on 8 vCPUs (AMD EPYC).", "rev-vdW-DF2 single point, with a search for lower electronic states, 5 runs (86 to 88 atoms): 137 to 160 s each on 16 vCPUs (AMD EPYC, AMD EPYC 9755, Intel Xeon, Intel Xeon 6975P-C).", "RPBE single point, with a search for lower electronic states, 5 runs (86 to 88 atoms): 72 to 158 s each on 16 vCPUs (AMD EPYC, Intel Xeon, Intel Xeon 6975P-C).", "HSE06-D3(BJ) single point, with a search for lower electronic states, 5 runs (86 to 88 atoms): 21 to 31 s each on one H100.", "r²SCAN+rVV10 force constants by finite differences in the DFT code, 5 runs (86 to 88 atoms): 739 to 2,853 s each on 16 vCPUs (AMD EPYC, AMD EPYC 9755, Intel Xeon, Intel Xeon 6975P-C).", "r²SCAN+rVV10 force constants by finite differences in the DFT code (2 atoms): 21 s on 8 vCPUs (AMD EPYC).", "r²SCAN+rVV10 search for saddles and their ends in the DFT code, with the learned potential PET-MAD choosing the steps (88 atoms): 15,478 s on 16 vCPUs (AMD EPYC).", "ωB97M-V single point of a molecule in the DFT code, with a search for lower electronic states (2 atoms): 19 s on 8 vCPUs (AMD EPYC).", "ωB97M-V single point, with a search for lower electronic states (86 atoms): 3,594 s on 16 vCPUs (Intel Xeon).", "ωB97M-V single point, with a search for lower electronic states, 2 runs (88 atoms): 64 to 65 s each on one H100.", "search for open lines to the bond with the learned potential PET-MAD and D3(BJ) (88 atoms): 410 s on 16 vCPUs (AMD EPYC).", "search for an intact product with the learned potential PET-MAD and D3(BJ) (88 atoms): 390 s on 16 vCPUs (AMD EPYC)."]}